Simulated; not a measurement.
{"formula": "NdNiSb2", "space_group": "P4/nmm", "property": "plasma frequency and Fermi velocity", "method": {"name": "r²SCAN", "program": "Our DFT code and BoltzTraP2 26.3.1", "known_error": "In our tests on 28 metals, its plasma frequencies missed the measured ones by 13% in the median and were mostly too high, most of all in the magnets Fe and FeSn, at 1.7 and 2.6 times the measured."}, "notes": ["BoltzTraP2 interpolated the bands from 1771 irreducible k-points. The sums over the Fermi surface are at 300 K, without spin–orbit coupling. The plasma frequency is Drude's, unscreened. All electrons are taken to have one mean free path λ, which isn't calculated. Correlations that make electrons heavier are left out.", "The remaining notes are on the crystal's structure and ground state.", "Nd is calculated as trivalent, with its 4f electrons held in the core, so their moment and levels are left out. Its PAW file is pslibrary's, regenerated with an added f projector that was set by agreement with VASP.", "The ground state's values with spin–orbit coupling are our DFT code's without it, plus the changes that VASP finds in r²SCAN, since our DFT code can't add it with our PAW files that hold 4f electrons in the core."], "structure": {"origin_choice": 2, "cell": {"a": 4.384, "c": 9.819}, "sites": [["Nd", "2c", 0.25, 0.25, 0.2423], ["Ni", "2a", 0.75, 0.25, 0], ["Sb", "2b", 0.75, 0.25, 0.5], ["Sb", "2c", 0.25, 0.25, 0.8712]], "relaxed_in": "r²SCAN", "starting_structure": "a calculated one from the Materials Project"}, "values": {"plasma_frequency_eV": 3.73, "rms_fermi_velocity_1e5_m_per_s": 4.69, "resistivity_times_mean_free_path_1e-16_ohm_m2": 18.4, "lowest_plasma_frequency_eV": 2.22, "highest_plasma_frequency_eV": 4.29, "resistivity_times_mean_free_path_along_best_axis_1e-16_ohm_m2": 14.4, "resistivity_times_mean_free_path_along_worst_axis_1e-16_ohm_m2": 42.1}, "ground_state": {"method": "r²SCAN", "program": "our DFT code", "energy_above_hull_meV_per_atom": 44, "magnetic_order_without_4f_moments": "none"}, "notes_on_the_results": {"notes": ["The plasma frequency is 4.29 eV in the ab plane and 2.22 along c, with a root mean square of 3.73. On their own k-mesh, these sums have 0.57 states per eV and atom at the Fermi level.", "The resistivity times λ is 14.4 × 10⁻¹⁶ Ω m² in the ab plane and 42.1 along c, with a harmonic mean of 18.4."]}, "run_times": {"this_property": ["Our DFT code, r²SCAN single point with band energies, 2 runs (8 atoms, 256 k-points): 21 s (bands at 50 k-points) and 28 s (bands at 126 k-points) on 4 vCPUs (AMD EPYC).", "Our DFT code, r²SCAN single point with band energies, 8 runs (8 atoms, 256 k-points): from 11 s (bands at 276 k-points) to 21 s (bands at 885 k-points) on 16 vCPUs (AMD EPYC), summing to 2.1 min.", "BoltzTraP2, band interpolation and Boltzmann transport, 5 runs (8 atoms, 6 bands): from 5 s (50 irreducible k-points) to 30 s (1,771 irreducible k-points) on 4 vCPUs (AMD EPYC), summing to 54 s.", "Together these used 40 vCPU-minutes."]}}